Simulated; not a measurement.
{"series": "Core levels of compounds of Sn, as free molecules", "what_changes": "the ligands", "about": "These values are gathered from the members' own records, and the series may have further members that aren't given here. A pair of members is compared in the methods that have both. The methods disagree on it if two put it in opposite orders, each by more than any stated margin, and it's otherwise too close to tell if one is within that margin. Signs are counted likewise. A percentage is null where the mean size is within the margin. Agreement between methods doesn't show that they're right.", "quantities": [{"quantity": "Sn 3d5/2 binding energy from the vacuum level, in eV", "methods_and_checks": ["Plane-wave PAW DFT in VASP 6.6.1, as the difference of total energies with and without a core hole, corrected on a surface for the hole's periodic images. Each functional takes the same structure, which r²SCAN+rVV10 in our DFT code relaxed, mostly from a learned potential's proposal. Each element's binding energies are tied to one measured line, so the functionals' agreement on their size shows little, and it's their changes between members that test them. The runs have a frozen core, and on our test molecules r²SCAN's 2p shifts of Al, Si, P and S were on average 6 to 7% larger than all-electron PySCF's, by up to 0.6 eV, and some metals' were off by as large a share or more. A small shift whose initial- and final-state parts nearly cancel can be off by a larger one. A member with unlike atoms of an element gives the sort that its note names. Unless the quantity names an element, that atom can be of another element from one member to the next, as the one that binds comes first. Outside metals each face has its own zero, its vacuum level, so a change of binding energy between faces includes that of their potentials, and spectra wouldn't show it as it stands. Members can differ in their site and coverage, and their own records have the known errors."], "members": [{"member": "SnCl2", "note": "3d5/2 of Sn bonded to 2 Cl", "r²SCAN": 494.23, "HSE06": 494.34, "RPBE": 493.96, "PBEsol": 494.05}, {"member": "SnF4", "note": "3d5/2 of Sn bonded to 4 F", "r²SCAN": 496.12, "HSE06": 496.31, "RPBE": 495.76, "PBEsol": 495.88}, {"member": "SnCl4", "note": "3d5/2 of Sn bonded to 4 Cl", "r²SCAN": 495.0, "HSE06": 495.06, "RPBE": 494.67, "PBEsol": 494.72}, {"member": "SnBr4", "note": "3d5/2 of Sn bonded to 4 Br", "r²SCAN": 494.53, "HSE06": 494.57, "RPBE": 494.17, "PBEsol": 494.25}, {"member": "SnI4", "note": "3d5/2 of Sn bonded to 4 I", "r²SCAN": 493.88, "HSE06": 493.93, "RPBE": 493.54, "PBEsol": 493.64}, {"member": "SnMe4", "note": "3d5/2 of Sn bonded to 4 C", "r²SCAN": 491.28, "HSE06": 491.28, "RPBE": 491.12, "PBEsol": 491.18}, {"member": "Sn(OMe)4", "note": "3d5/2 of Sn bonded to 4 O", "r²SCAN": 492.84, "HSE06": 493.01, "RPBE": 492.6, "PBEsol": 492.65}, {"member": "SnEt4", "note": "3d5/2 of Sn bonded to 4 C", "r²SCAN": 490.81, "HSE06": 490.82, "RPBE": 490.67, "PBEsol": 490.71}, {"member": "Sn(acac)2", "note": "3d5/2 of Sn bonded to 4 O", "r²SCAN": 491.93, "HSE06": 492.02, "RPBE": 491.72, "PBEsol": 491.78}, {"member": "SnMe(NMe2)3", "note": "3d5/2 of Sn bonded to 3 N and C", "r²SCAN": 491.47, "HSE06": 491.55, "RPBE": 491.32, "PBEsol": 491.34}, {"member": "Sn(NMe2)4", "note": "3d5/2 of Sn bonded to 4 N", "r²SCAN": 491.48, "HSE06": 491.58, "RPBE": 491.32, "PBEsol": 491.33}, {"member": "Sn(iPr)(NMe2)3", "note": "3d5/2 of Sn bonded to 3 N and C", "r²SCAN": 491.26, "HSE06": 491.33, "RPBE": 491.11, "PBEsol": 491.12}, {"member": "Sn(tBu)(NMe2)3", "note": "3d5/2 of Sn bonded to 3 N and C", "r²SCAN": 491.23, "HSE06": 491.31, "RPBE": 491.09, "PBEsol": 491.09}, {"member": "Sn(dmamp)2", "note": "3d5/2 of Sn bonded to 2 O and 2 N", "r²SCAN": 490.7, "HSE06": 490.8, "RPBE": 490.51, "PBEsol": 490.55}, {"member": "Sn(NEtMe)4", "note": "3d5/2 of Sn bonded to 4 N", "r²SCAN": 491.4, "HSE06": 491.49, "RPBE": 491.24, "PBEsol": 491.24}, {"member": "Sn(hmds)2", "note": "3d5/2 of Sn bonded to 2 N", "r²SCAN": 491.79, "HSE06": 491.94, "RPBE": 491.55, "PBEsol": 491.59}, {"member": "Sn(OtBu)4", "note": "3d5/2 of Sn bonded to 4 O", "r²SCAN": 492.2, "HSE06": 492.37, "RPBE": 491.95, "PBEsol": 491.99}], "agreement": {"margin": 0.1, "all methods": {"on_each_member's_sign": {"agree": 17, "disagree": 0}, "on_each_pair's_order": {"agree": 127, "disagree": 0, "too_close_to_tell": 9}}, "HSE06 against r²SCAN": {"on_each_member's_sign": {"agree": 17, "disagree": 0}, "on_each_pair's_order": {"agree": 128, "disagree": 0, "too_close_to_tell": 8}, "mean_difference": 0.0918, "mean_absolute_difference_as_percent_of_the_mean_size": 0.0, "mean_absolute_difference_in_changes_between_members_as_percent_of_their_mean_size": 3.4}, "RPBE against r²SCAN": {"on_each_member's_sign": {"agree": 17, "disagree": 0}, "on_each_pair's_order": {"agree": 130, "disagree": 0, "too_close_to_tell": 6}, "mean_difference": -0.226, "mean_absolute_difference_as_percent_of_the_mean_size": 0.0, "mean_absolute_difference_in_changes_between_members_as_percent_of_their_mean_size": 5.0}, "PBEsol against r²SCAN": {"on_each_member's_sign": {"agree": 17, "disagree": 0}, "on_each_pair's_order": {"agree": 129, "disagree": 0, "too_close_to_tell": 7}, "mean_difference": -0.179, "mean_absolute_difference_as_percent_of_the_mean_size": 0.0, "mean_absolute_difference_in_changes_between_members_as_percent_of_their_mean_size": 3.5}}}, {"quantity": "Cl 2p3/2 binding energy from the vacuum level, in eV", "methods_and_checks": ["Plane-wave PAW DFT in VASP 6.6.1, as the difference of total energies with and without a core hole, corrected on a surface for the hole's periodic images. Each functional takes the same structure, which r²SCAN+rVV10 in our DFT code relaxed, mostly from a learned potential's proposal. Each element's binding energies are tied to one measured line, so the functionals' agreement on their size shows little, and it's their changes between members that test them. The runs have a frozen core, and on our test molecules r²SCAN's 2p shifts of Al, Si, P and S were on average 6 to 7% larger than all-electron PySCF's, by up to 0.6 eV, and some metals' were off by as large a share or more. A small shift whose initial- and final-state parts nearly cancel can be off by a larger one. A member with unlike atoms of an element gives the sort that its note names. Unless the quantity names an element, that atom can be of another element from one member to the next, as the one that binds comes first. Outside metals each face has its own zero, its vacuum level, so a change of binding energy between faces includes that of their potentials, and spectra wouldn't show it as it stands. Members can differ in their site and coverage, and their own records have the known errors."], "members": [{"member": "SnCl2", "note": "2p3/2 of Cl bonded to Sn", "r²SCAN": 205.16, "HSE06": 205.12, "RPBE": 205.08, "PBEsol": 205.22}, {"member": "SnCl4", "note": "2p3/2 of Cl bonded to Sn", "r²SCAN": 206.28, "HSE06": 206.28, "RPBE": 206.16, "PBEsol": 206.26}], "agreement": {"margin": 0.1, "all methods": {"on_each_member's_sign": {"agree": 2, "disagree": 0}, "on_each_pair's_order": {"agree": 1, "disagree": 0}}, "HSE06 against r²SCAN": {"on_each_member's_sign": {"agree": 2, "disagree": 0}, "on_each_pair's_order": {"agree": 1, "disagree": 0}, "mean_difference": -0.02, "mean_absolute_difference_as_percent_of_the_mean_size": 0.0, "mean_absolute_difference_in_changes_between_members_as_percent_of_their_mean_size": 3.6}, "RPBE against r²SCAN": {"on_each_member's_sign": {"agree": 2, "disagree": 0}, "on_each_pair's_order": {"agree": 1, "disagree": 0}, "mean_difference": -0.1, "mean_absolute_difference_as_percent_of_the_mean_size": 0.0, "mean_absolute_difference_in_changes_between_members_as_percent_of_their_mean_size": 3.6}, "PBEsol against r²SCAN": {"on_each_member's_sign": {"agree": 2, "disagree": 0}, "on_each_pair's_order": {"agree": 1, "disagree": 0}, "mean_difference": 0.02, "mean_absolute_difference_as_percent_of_the_mean_size": 0.0, "mean_absolute_difference_in_changes_between_members_as_percent_of_their_mean_size": 7.1}}}, {"quantity": "C 1s binding energy from the vacuum level, in eV", "methods_and_checks": ["Plane-wave PAW DFT in VASP 6.6.1, as the difference of total energies with and without a core hole, corrected on a surface for the hole's periodic images. Each functional takes the same structure, which r²SCAN+rVV10 in our DFT code relaxed, mostly from a learned potential's proposal. Each element's binding energies are tied to one measured line, so the functionals' agreement on their size shows little, and it's their changes between members that test them. The runs have a frozen core, and on our test molecules r²SCAN's 2p shifts of Al, Si, P and S were on average 6 to 7% larger than all-electron PySCF's, by up to 0.6 eV, and some metals' were off by as large a share or more. A small shift whose initial- and final-state parts nearly cancel can be off by a larger one. A member with unlike atoms of an element gives the sort that its note names. Unless the quantity names an element, that atom can be of another element from one member to the next, as the one that binds comes first. Outside metals each face has its own zero, its vacuum level, so a change of binding energy between faces includes that of their potentials, and spectra wouldn't show it as it stands. Members can differ in their site and coverage, and their own records have the known errors."], "members": [{"member": "SnMe4", "note": "1s of C bonded to 3 H and Sn", "r²SCAN": 289.58, "HSE06": 289.61, "RPBE": 289.55, "PBEsol": 289.67}, {"member": "Sn(OMe)4", "note": "1s of C bonded to 3 H and O", "r²SCAN": 292.08, "HSE06": 292.11, "RPBE": 291.96, "PBEsol": 292.02}, {"member": "SnEt4", "note": "1s of C bonded to 3 H and C", "r²SCAN": 290.35, "HSE06": 290.36, "RPBE": 290.3, "PBEsol": 290.36}, {"member": "Sn(acac)2", "note": "1s of C bonded to 3 H and C", "r²SCAN": 290.55, "HSE06": 290.59, "RPBE": 290.45, "PBEsol": 290.54}, {"member": "SnMe(NMe2)3", "note": "1s of C bonded to 3 H and Sn", "r²SCAN": 289.92, "HSE06": 289.99, "RPBE": 289.87, "PBEsol": 289.99}, {"member": "Sn(NMe2)4", "note": "1s of C bonded to 3 H and N", "r²SCAN": 290.97, "HSE06": 290.98, "RPBE": 290.89, "PBEsol": 290.94}, {"member": "Sn(iPr)(NMe2)3", "note": "1s of C bonded to 3 H and C", "r²SCAN": 290.43, "HSE06": 290.45, "RPBE": 290.38, "PBEsol": 290.44}, {"member": "Sn(tBu)(NMe2)3", "note": "1s of C bonded to 3 H and C", "r²SCAN": 290.31, "HSE06": 290.34, "RPBE": 290.27, "PBEsol": 290.33}, {"member": "Sn(dmamp)2", "note": "1s of C bonded to O and 3 C", "r²SCAN": 291.16, "HSE06": 291.22, "RPBE": 291.05, "PBEsol": 291.26}, {"member": "Sn(NEtMe)4", "note": "1s of C bonded to 3 H and C", "r²SCAN": 290.05, "HSE06": 290.06, "RPBE": 290.01, "PBEsol": 290.07}, {"member": "Sn(hmds)2", "note": "1s of C bonded to 3 H and Si", "r²SCAN": 289.36, "HSE06": 289.37, "RPBE": 289.3, "PBEsol": 289.4}, {"member": "Sn(OtBu)4", "note": "1s of C bonded to 3 H and C", "r²SCAN": 290.06, "HSE06": 290.09, "RPBE": 290.02, "PBEsol": 290.09}], "agreement": {"margin": 0.1, "all methods": {"on_each_member's_sign": {"agree": 12, "disagree": 0}, "on_each_pair's_order": {"agree": 60, "disagree": 0, "too_close_to_tell": 6}}, "HSE06 against r²SCAN": {"on_each_member's_sign": {"agree": 12, "disagree": 0}, "on_each_pair's_order": {"agree": 61, "disagree": 0, "too_close_to_tell": 5}, "mean_difference": 0.0292, "mean_absolute_difference_as_percent_of_the_mean_size": 0.0, "mean_absolute_difference_in_changes_between_members_as_percent_of_their_mean_size": 2.6}, "RPBE against r²SCAN": {"on_each_member's_sign": {"agree": 12, "disagree": 0}, "on_each_pair's_order": {"agree": 62, "disagree": 0, "too_close_to_tell": 4}, "mean_difference": -0.0642, "mean_absolute_difference_as_percent_of_the_mean_size": 0.0, "mean_absolute_difference_in_changes_between_members_as_percent_of_their_mean_size": 4.1}, "PBEsol against r²SCAN": {"on_each_member's_sign": {"agree": 12, "disagree": 0}, "on_each_pair's_order": {"agree": 60, "disagree": 0, "too_close_to_tell": 6}, "mean_difference": 0.0242, "mean_absolute_difference_as_percent_of_the_mean_size": 0.0, "mean_absolute_difference_in_changes_between_members_as_percent_of_their_mean_size": 6.5}}}, {"quantity": "O 1s binding energy from the vacuum level, in eV", "methods_and_checks": ["Plane-wave PAW DFT in VASP 6.6.1, as the difference of total energies with and without a core hole, corrected on a surface for the hole's periodic images. Each functional takes the same structure, which r²SCAN+rVV10 in our DFT code relaxed, mostly from a learned potential's proposal. Each element's binding energies are tied to one measured line, so the functionals' agreement on their size shows little, and it's their changes between members that test them. The runs have a frozen core, and on our test molecules r²SCAN's 2p shifts of Al, Si, P and S were on average 6 to 7% larger than all-electron PySCF's, by up to 0.6 eV, and some metals' were off by as large a share or more. A small shift whose initial- and final-state parts nearly cancel can be off by a larger one. A member with unlike atoms of an element gives the sort that its note names. Unless the quantity names an element, that atom can be of another element from one member to the next, as the one that binds comes first. Outside metals each face has its own zero, its vacuum level, so a change of binding energy between faces includes that of their potentials, and spectra wouldn't show it as it stands. Members can differ in their site and coverage, and their own records have the known errors."], "members": [{"member": "Sn(OMe)4", "note": "1s of O bonded to C and Sn", "r²SCAN": 537.38, "HSE06": 537.4, "RPBE": 537.26, "PBEsol": 537.48}, {"member": "Sn(acac)2", "note": "1s of O bonded to C and Sn", "r²SCAN": 536.69, "HSE06": 536.62, "RPBE": 536.56, "PBEsol": 536.78}, {"member": "Sn(dmamp)2", "note": "1s of O bonded to C and Sn", "r²SCAN": 535.19, "HSE06": 535.14, "RPBE": 535.08, "PBEsol": 535.34}, {"member": "Sn(OtBu)4", "note": "1s of O bonded to C and Sn", "r²SCAN": 536.43, "HSE06": 536.45, "RPBE": 536.29, "PBEsol": 536.54}], "agreement": {"margin": 0.1, "all methods": {"on_each_member's_sign": {"agree": 4, "disagree": 0}, "on_each_pair's_order": {"agree": 6, "disagree": 0}}, "HSE06 against r²SCAN": {"on_each_member's_sign": {"agree": 4, "disagree": 0}, "on_each_pair's_order": {"agree": 6, "disagree": 0}, "mean_difference": -0.02, "mean_absolute_difference_as_percent_of_the_mean_size": 0.0, "mean_absolute_difference_in_changes_between_members_as_percent_of_their_mean_size": 5.0}, "RPBE against r²SCAN": {"on_each_member's_sign": {"agree": 4, "disagree": 0}, "on_each_pair's_order": {"agree": 6, "disagree": 0}, "mean_difference": -0.125, "mean_absolute_difference_as_percent_of_the_mean_size": 0.0, "mean_absolute_difference_in_changes_between_members_as_percent_of_their_mean_size": 1.5}, "PBEsol against r²SCAN": {"on_each_member's_sign": {"agree": 4, "disagree": 0}, "on_each_pair's_order": {"agree": 6, "disagree": 0}, "mean_difference": 0.112, "mean_absolute_difference_as_percent_of_the_mean_size": 0.0, "mean_absolute_difference_in_changes_between_members_as_percent_of_their_mean_size": 2.8}}}, {"quantity": "N 1s binding energy from the vacuum level, in eV", "methods_and_checks": ["Plane-wave PAW DFT in VASP 6.6.1, as the difference of total energies with and without a core hole, corrected on a surface for the hole's periodic images. Each functional takes the same structure, which r²SCAN+rVV10 in our DFT code relaxed, mostly from a learned potential's proposal. Each element's binding energies are tied to one measured line, so the functionals' agreement on their size shows little, and it's their changes between members that test them. The runs have a frozen core, and on our test molecules r²SCAN's 2p shifts of Al, Si, P and S were on average 6 to 7% larger than all-electron PySCF's, by up to 0.6 eV, and some metals' were off by as large a share or more. A small shift whose initial- and final-state parts nearly cancel can be off by a larger one. A member with unlike atoms of an element gives the sort that its note names. Unless the quantity names an element, that atom can be of another element from one member to the next, as the one that binds comes first. Outside metals each face has its own zero, its vacuum level, so a change of binding energy between faces includes that of their potentials, and spectra wouldn't show it as it stands. Members can differ in their site and coverage, and their own records have the known errors."], "members": [{"member": "SnMe(NMe2)3", "note": "1s of N bonded to 2 C and Sn", "r²SCAN": 403.24, "HSE06": 403.31, "RPBE": 403.19, "PBEsol": 403.41}, {"member": "Sn(NMe2)4", "note": "1s of N bonded to 2 C and Sn", "r²SCAN": 403.38, "HSE06": 403.44, "RPBE": 403.32, "PBEsol": 403.55}, {"member": "Sn(iPr)(NMe2)3", "note": "1s of N bonded to 2 C and Sn", "r²SCAN": 403.15, "HSE06": 403.2, "RPBE": 403.1, "PBEsol": 403.32}, {"member": "Sn(tBu)(NMe2)3", "note": "1s of N bonded to 2 C and Sn", "r²SCAN": 403.19, "HSE06": 403.23, "RPBE": 403.13, "PBEsol": 403.36}, {"member": "Sn(dmamp)2", "note": "1s of N bonded to 3 C and Sn", "r²SCAN": 404.82, "HSE06": 404.88, "RPBE": 404.77, "PBEsol": 404.97}, {"member": "Sn(NEtMe)4", "note": "1s of N bonded to 2 C and Sn", "r²SCAN": 403.12, "HSE06": 403.18, "RPBE": 403.05, "PBEsol": 403.29}, {"member": "Sn(hmds)2", "note": "1s of N bonded to 2 Si and Sn", "r²SCAN": 401.91, "HSE06": 401.94, "RPBE": 401.81, "PBEsol": 402.09}], "agreement": {"margin": 0.1, "all methods": {"on_each_member's_sign": {"agree": 7, "disagree": 0}, "on_each_pair's_order": {"agree": 16, "disagree": 0, "too_close_to_tell": 5}}, "HSE06 against r²SCAN": {"on_each_member's_sign": {"agree": 7, "disagree": 0}, "on_each_pair's_order": {"agree": 16, "disagree": 0, "too_close_to_tell": 5}, "mean_difference": 0.0529, "mean_absolute_difference_as_percent_of_the_mean_size": 0.0, "mean_absolute_difference_in_changes_between_members_as_percent_of_their_mean_size": 1.8}, "RPBE against r²SCAN": {"on_each_member's_sign": {"agree": 7, "disagree": 0}, "on_each_pair's_order": {"agree": 16, "disagree": 0, "too_close_to_tell": 5}, "mean_difference": -0.0629, "mean_absolute_difference_as_percent_of_the_mean_size": 0.0, "mean_absolute_difference_in_changes_between_members_as_percent_of_their_mean_size": 2.1}, "PBEsol against r²SCAN": {"on_each_member's_sign": {"agree": 7, "disagree": 0}, "on_each_pair's_order": {"agree": 16, "disagree": 0, "too_close_to_tell": 5}, "mean_difference": 0.169, "mean_absolute_difference_as_percent_of_the_mean_size": 0.0, "mean_absolute_difference_in_changes_between_members_as_percent_of_their_mean_size": 1.0}}}]}